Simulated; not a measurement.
{"formula": "TeSe5", "space_group": "C2", "property": "phonon-limited carrier mobility", "of": {"carriers": "electrons"}, "method": {"name": "Iterated Boltzmann equation with all phonons and electron–phonon matrix elements in PBEsol at the structure given, dipoles and quadrupoles included, on bands that our own script fitted to HSE06's, with spin–orbit coupling in the bands but not in the permittivities", "program": "ABINIT 10.8.3, and our DFT code for HSE06's bands", "known_error": "It leaves out defects, dopants, polarons and two-phonon scattering, and our tests, in which ten mobilities came out 0.7 to 3.2 times those measured, had no crystal of separate atoms, molecules or chains."}, "notes": ["The conductivity mass is the harmonic mean over three axes.", "Values without an axis are means over directions.", "The remaining notes are on the crystal's structure and ground state.", "Without spin–orbit coupling, a narrow gap in r²SCAN+rVV10 of a compound of Sb, Te, Hg or Tl can be too wide as well as too narrow."], "caution": "Some of these results are doubtful; see the notes after them.", "structure": {"cell": {"a": 7.541, "b": 4.278, "c": 10.382, "beta": 90.66}, "sites": [["Te", "2a", 0, 0, 0], ["Se", "2b", 0, 0.9516, 0.5], ["Se", "4c", 0.1146, 0.6126, 0.3391], ["Se", "4c", 0.1149, 0.6164, 0.824]], "relaxed_in": "r²SCAN+rVV10", "starting_structure": "a calculated one, made by putting other elements into a structure from the Materials Project or the Crystallography Open Database and relaxing it with the learned potential PET-OMat"}, "values": {"drift_mobility_300K_cm2_per_V_s": 360, "principal_drift_mobility_300K_cm2_per_V_s": [220, 250, 600], "weighted_mobility_300K_cm2_per_V_s": 75, "diffusion_coefficient_300K_cm2_per_s": 9.3, "momentum_relaxation_time_300K_fs": 47, "acoustic_branches_share_of_resistance_to_nearest_5_percent": null, "conductivity_mass_300K_in_electron_masses": 0.23, "principal_conductivity_mass_300K_in_electron_masses": [0.15, 0.3, 0.32], "density_of_states_mass_of_all_valleys_300K_in_electron_masses": 0.35, "effective_density_of_states_300K_1e19_per_cm3": 0.53, "modelled_seebeck_coefficient_at_1e18_per_cm3_300K_microvolt_per_K": -340, "modelled_highest_power_factor_300K_microwatt_per_cm_K2": 13, "electronic_permittivity": 12.4, "static_permittivity": 15.3, "highest_phonon_energy_meV": 30}, "ground_state": {"method": "r²SCAN+rVV10", "program": "our DFT code", "energy_above_hull_meV_per_atom": 1, "magnetic_order": "none"}, "notes_on_the_results": {"notes": ["The mobility isn't shown to be converged with the carriers' mesh of wavevectors.", "Te and Se are ordered here on sites with like surroundings, over which a real sample may mix them at random. The mobility is the ordered model's. Order can split the bands' edges, and scattering by disorder is left out, so the disordered alloy's may be several times lower.", "The electrons lie in two valleys near k = (1, 0.32, 0) in the cell's reciprocal vectors. The band's next minimum is 0.21 eV further from the gap, in two valleys near k = (0.04, 0, −0.04) in the cell's reciprocal vectors. The valleys' places and number are PBEsol's.", "The acoustic phonons' share of the resistance wasn't found, since a run with them alone didn't converge.", "The permittivities are PBEsol's, with its gap widened by 0.75 eV, as much as HSE06 widens it between PBEsol's edges. 1/ε∞ − 1/ε₀, together with the polar phonons' energy, sets how strongly those of long wavelength scatter. At shorter wavelengths the scattering keeps more of PBEsol's own screening.", "The Seebeck coefficient and the power factor are from a model with these carriers alone, in which the conductivity is a power of the energy, fitted to the Boltzmann equation's solution. The power factor is the highest within the doping that the model covers, at about 10¹⁹ per cm³. The model leaves out scattering by dopants, screening by their carriers, and phonon drag. In our tests on 19 samples of seven crystals, within the doping that it covers, it gave 0.3 to 1.4 times the measured Seebeck coefficients, and typically 0.8 times. It gave 1.2 to 6 times four measured power factors. With a third as many wavevectors the power factor is 16% lower. On that mesh the mobility changes the other way, so the difference comes from the model's fitted exponent or the density-of-states mass.", "With PBEsol's own bands (conductivity mass 0.18 mₑ) and electronic permittivity (15.8), the mobility would be about 2.1 times as high. With a third as many wavevectors for the carriers, the mobility is 46% higher, so the value isn't converged. That is for the mean. The coarser mesh gives principal values of 300, 540 and 730, so the mobility isn't converged in at least one direction. That coarser mesh, or one like it, gave the values on PBEsol's own bands, which may be far off.", "PBEsol's direct gap at the edge is only 0.60 eV, so it mixes the valence and conduction states too much, which tends to make the mobility too high.", "The remaining notes are on the crystal's structure and ground state.", "The crystal's relaxation began in space group P1 with 6 atoms in the primitive cell, and ended within 0.03 Å of the higher symmetry of space group C2."]}, "run_times": {"this_property": ["ABINIT, PBEsol search for band valleys with its ground state (6 atoms, bands with spin–orbit coupling): 7.8 min on 32 vCPUs (AMD EPYC).", "ABINIT, PBEsol DFPT electron–phonon coupling with its ground state and iterative Boltzmann mobilities (6 atoms, 32-point q-mesh, k-meshes up to 50×50×28 near the band edge, bands with spin–orbit coupling): 50 min on 60 vCPUs (Intel Xeon)."]}}